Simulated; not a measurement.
{"formula": "Co2Ge3Te3", "space_group": "R-3", "property": "point defect", "of": {"defect": "interstitial H"}, "method": {"name": "DD-RSH-CAM supercell at one k-point, with the atoms held where r²SCAN left them after a search in PBEsol, and corrected for its size", "program": "VASP 6.6.1, with our DFT code for the band gap and the permittivities, and pydefect 0.10.1 for the correction", "known_error": "Hydrogen's levels were 0.13 eV from measured ones on average in eight semiconductors."}, "notes": ["Only its likeliest places were calculated, so a lower one may have been missed. Only the nearest neighbours are listed, so longer bonds may be left out."], "caution": "Some of these results are doubtful; see the notes after them.", "structure": {"cell": {"a": 12.328, "c": 15.104}, "sites": [["Co", "6c", 0, 0, 0.2444], ["Co", "18f", 0.0013, 0.499, 0.2472], ["Ge", "18f", 0.0052, 0.8407, 0.1609], ["Ge", "18f", 0.0509, 0.782, 0.4488], ["Te", "18f", 0.018, 0.1791, 0.3344], ["Te", "18f", 0.0545, 0.601, 0.6014]], "relaxed_in": "r²SCAN", "starting_structure": "a calculated one from the Materials Project"}, "values": {"host_band_gap_eV": 0.83}, "ground_state": {"method": "r²SCAN", "program": "our DFT code", "energy_above_hull_meV_per_atom": 0, "magnetic_order": "none"}, "notes_on_the_results": {"notes": ["Charges from +1 to −1 were calculated, in a supercell of 64 atoms whose images lie 12.3 Å apart. There, at one mean-value k-point, away from Γ, VASP relaxed 14 defect structures with PBEsol, and then, with r²SCAN, the best at each charge that the defect held. A relaxation stops, often at its first step in the second functional, once it is predicted to gain under 4 meV more in the first or 8 meV in the second, and that gain is counted. One that runs out of steps may have up to 50 meV left. The size correction (after Kumagai and Oba) uses a static permittivity of 30.", "VASP then ran DD-RSH-CAM on two of the defect's structures and on the perfect cell, with the atoms held. Those are the states that were stable in r²SCAN or might become so, and the hybrid hasn't tested any other charge. The valence-band top is the perfect cell's highest level, moved by r²SCAN's step from its k-point to the true top, and the gap of 0.8 eV is DD-RSH-CAM's by our DFT code. These values leave out spin–orbit coupling, which narrows the ground state's gap by 0.02 eV. DD-RSH-CAM's share of exact exchange falls from 100% at short range to 5% at long range, which is the inverse of the crystal's electronic permittivity, and is half way between at 0.4 Å. Where a band edge is made of d levels whose shell isn't full, DD-RSH-CAM's gap can be far too wide: by 1 to 3 eV in the monoxides from MnO to NiO (Liu et al., 2020, J. Phys.: Condens. Matter 32, 015502). In our tests it is 0.7 eV too wide in TiO₂, whose shell is empty, and in LiCoO₂, whose cobalt has no moment, it is 6.5 eV where HSE06 gives 4.2.", "In a hybrid, at least one of this crystal's defects came out stable throughout the gap with its spin spread over many atoms. So the host's own atoms probably take moments in any cell that has spin, which then lies far too low beside those that were run without it. No charge or level here is settled.", "As the Fermi level rises through the gap, the defect's charge seems to go from +1 to −1. (+1/−1) isn't settled, and came out 0.34 eV above the valence-band top and 0.49 eV below the conduction-band bottom. It takes more than one electron at once (negative U), and there the charge 0 lies 0.34 eV higher by a hydrogen-like estimate.", "Counting from the valence-band top, the study from r²SCAN's energies, in HSE06's gap of 1.1 eV, has (+1/−1) at 0.50 eV. That puts (+1/−1) 0.60 eV below HSE06's conduction-band bottom.", "At a charge of +1, it has 1 Co at 1.51 Å. At a charge of −1, it has 1 Ge at 1.58 Å, and one Ge atom has moved 0.8 Å towards it.", "The remaining notes are on the crystal's structure and ground state.", "Without spin–orbit coupling, a narrow gap in r²SCAN of a compound of Sb, Te, Hg or Tl can be too wide as well as too narrow."]}, "run_times": {"this_property": ["Our DFT code, r²SCAN DFPT permittivity and Born charges with their ground state (32 atoms, 54 k-points, further k-points of its own for the field's response): 6.2 min on 16 vCPUs (AMD EPYC).", "Our DFT code, RPA@r²SCAN dielectric matrix at one q-point with its ground state (32 atoms, 1 k-point, 2,764 empty bands, 100 eV screening cutoff): 2.1 min on 16 vCPUs (AMD EPYC).", "Our DFT code, DD-RSH-CAM single point, 2 runs (32 atoms, 3×3×3 k-mesh): 6.1 to 6.3 min each on 32 vCPUs (AMD EPYC).", "Our DFT code, DD-RSH-CAM's screened stand-in single point with band energies (32 atoms, 3×3×3 k-mesh, bands at 4 k-points): 12 min on 32 vCPUs (AMD EPYC).", "Our DFT code, HSE06 single point with band energies (32 atoms, 3×3×3 k-mesh, bands at 4 k-points): 8.6 min on 32 vCPUs (AMD EPYC).", "Our DFT code, HSE06 single point (32 atoms, 3×3×3 k-mesh): 4.8 min on 32 vCPUs (AMD EPYC).", "Our DFT code, r²SCAN single point with band energies (32 atoms, 32 k-points, bands at 4 k-points): 13 s on 16 vCPUs (AMD EPYC).", "Our DFT code, r²SCAN DFPT Γ-point phonons, permittivity and Born charges with their ground state (32 atoms, 54 k-points, further k-points of its own for the field's response): 16 min on 16 vCPUs (AMD EPYC).", "pydefect, finite-size charge corrections, 16 runs: 2 to 3 s each on 4 vCPUs (AMD EPYC), summing to 36 s.", "Its runs, timed or not, include those on the perfect crystal, and the semilocal search for the defect's structures."]}}